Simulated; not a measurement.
{"formula": "BaPb5S6", "space_group": "C2/m", "property": "spin–orbit splittings at the band edges", "method": {"name": "r²SCAN with spin–orbit coupling", "program": "dft", "known_error": "In our tests on 11 semiconductors with no atom heavier than tellurium, r²SCAN's split-off energies were typically 5% under the measured ones (in Carrier and Wei, arXiv:cond-mat/0403409), while its gaps are usually too narrow, and its spin splittings have had only one test against measurement (Sakano et al., arXiv:1205.3005)."}, "notes": ["The bands, and so the gap, were made self-consistent with spin–orbit coupling, with no atom moved.", "The crystal has an inversion, which with time reversal keeps every level twofold, so no band's spins are split.", "Coordinates of k are in the reciprocal axes of the conventional cell.", "The remaining notes are on the crystal's structure and ground state.", "Without spin–orbit coupling, the gap in r²SCAN+rVV10 of a compound of Pb, Bi or Po can be far wider than the real one, as it is in PbTe and Bi₂Te₃.", "With spin–orbit coupling a gap in r²SCAN+rVV10 is usually too narrow, so it needn't be nearer the real one than the gap without."], "values": {"r²SCAN_gap_without_the_coupling_eV": 1.33, "r²SCAN_gap_with_the_coupling_eV": 0.85, "valence_top_at": "zone-boundary point k = (0, 1, 0)", "conduction_bottom_at": "zone-boundary point k = (0, 1, 0)", "valence_spin_splitting_meV": 0, "valence_spin_splitting_coefficient_α_eV_Å": 0, "conduction_spin_splitting_meV": 0, "conduction_spin_splitting_coefficient_α_eV_Å": 0}, "structure": {"cell": {"a": 7.395, "b": 12.752, "c": 7.359, "beta": 109.4}, "sites": [["Ba", "2a", 0, 0, 0], ["Pb", "2d", 0, 0.5, 0.5], ["Pb", "4g", 0, 0.3356, 0], ["Pb", "4h", 0, 0.1687, 0.5], ["S", "4i", 0.2624, 0, 0.7511], ["S", "8j", 0.242, 0.3285, 0.7433]], "relaxed_in": "r²SCAN+rVV10", "starting_structure": "a calculated one from the Alexandria database"}, "ground_state": {"method": "r²SCAN+rVV10", "program": "dft", "energy_above_hull_meV_per_atom": 6, "magnetic_order": "none"}, "notes_on_the_results": {"notes": ["Without the coupling, neither edge is a threefold level that lies clear of the other bands, so no split-off energy is given."]}, "run_times": {"this_property": ["r²SCAN single point, 2 runs (12 atoms): 15 s (3×3×3 k-mesh) and 27 s (5×5×5 k-mesh) on 4 vCPUs (Intel Xeon).", "r²SCAN single point with band energies (12 atoms, 3×3×3 k-mesh, bands at 76 k-points): 10 s on 16 vCPUs (Intel Xeon).", "r²SCAN single point with band energies (12 atoms, 3×3×3 k-mesh, bands at 5 k-points): 13 s on 4 vCPUs (Intel Xeon).", "r²SCAN+SOC single point with band energies (12 atoms, 3×3×3 k-mesh, with a search for the band edges over many further k-points): 12 s on 16 vCPUs (Intel Xeon).", "Together these used 9.5 vCPU-minutes."]}}